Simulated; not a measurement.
{"series": "Monolayers of CuInP₂S₆'s type, with X, Al and Se", "what_changes": "the element X", "about": "These values are gathered from the members' own records, and the series may have further members that aren't given here. A pair of members is compared in the methods that have both. The methods disagree on it if two put it in opposite orders, each by more than any stated margin, and it's otherwise too close to tell if one is within that margin. Signs are counted likewise. A percentage is null where the mean size is within the margin. Agreement between methods doesn't show that they're right.", "quantities": [{"quantity": "the size of the polarisation, in pC/m", "methods_and_checks": ["Plane-wave PAW DFT in VASP, for free-standing layers with static nuclei, each in its method's own structure. Any values in HSE06 or the RPA are instead single points on the r²SCAN+rVV10 structures. Each layer's type of structure is assumed, and it may never have been made in that form. The cell is hexagonal, with 10 atoms. The polar shift is the height of the mobile ion (Cu or Ag) over the middle of the chalcogens' two planes. The barrier is the top of the path over the polar form, with that form's lattice held. Polarisations, energies and gaps weren't checked against measurements. r²SCAN+rVV10's polar displacements are 21% off those measured in bulk crystals."], "members": [{"member": "AgAlP₂Se₆", "r²SCAN+rVV10": 0.0, "r²SCAN": 0.0, "PBEsol": 0.0, "LDA": 0.0}, {"member": "CuAlP₂Se₆", "note": "In r²SCAN+rVV10, r²SCAN, PBEsol and LDA another form lies lower. In LDA its path has a deeper well, and so a climb that is greater than the barrier. Its HSE06 values are at 600 eV and 6×6 k-points, which is finer than in most cases.", "r²SCAN+rVV10": 4.56, "r²SCAN": 4.75, "PBEsol": 4.08, "LDA": 3.99, "HSE06": 4.65}], "agreement": {"margin": 0.1, "all methods": {"on_each_member's_sign": {"agree": 1, "disagree": 0, "too_close_to_tell": 1}, "on_each_pair's_order": {"agree": 1, "disagree": 0}}, "r²SCAN against r²SCAN+rVV10": {"on_each_member's_sign": {"agree": 1, "disagree": 0, "too_close_to_tell": 1}, "on_each_pair's_order": {"agree": 1, "disagree": 0}, "mean_difference": 0.095, "mean_absolute_difference_as_percent_of_the_mean_size": 4.2, "mean_absolute_difference_in_changes_between_members_as_percent_of_their_mean_size": 4.2}, "PBEsol against r²SCAN+rVV10": {"on_each_member's_sign": {"agree": 1, "disagree": 0, "too_close_to_tell": 1}, "on_each_pair's_order": {"agree": 1, "disagree": 0}, "mean_difference": -0.24, "mean_absolute_difference_as_percent_of_the_mean_size": 10.5, "mean_absolute_difference_in_changes_between_members_as_percent_of_their_mean_size": 10.5}, "LDA against r²SCAN+rVV10": {"on_each_member's_sign": {"agree": 1, "disagree": 0, "too_close_to_tell": 1}, "on_each_pair's_order": {"agree": 1, "disagree": 0}, "mean_difference": -0.285, "mean_absolute_difference_as_percent_of_the_mean_size": 12.5, "mean_absolute_difference_in_changes_between_members_as_percent_of_their_mean_size": 12.5}}}, {"quantity": "the energy with no polar shift over the polar form's, on that form's lattice, in meV per cell", "methods_and_checks": ["Plane-wave PAW DFT in VASP, for free-standing layers with static nuclei, each in its method's own structure. Any values in HSE06 or the RPA are instead single points on the r²SCAN+rVV10 structures. Each layer's type of structure is assumed, and it may never have been made in that form. The cell is hexagonal, with 10 atoms. The polar shift is the height of the mobile ion (Cu or Ag) over the middle of the chalcogens' two planes. The barrier is the top of the path over the polar form, with that form's lattice held. Polarisations, energies and gaps weren't checked against measurements. r²SCAN+rVV10's polar displacements are 21% off those measured in bulk crystals."], "members": [{"member": "AgAlP₂Se₆", "r²SCAN+rVV10": 0.0, "r²SCAN": -0.01, "PBEsol": 0.0, "LDA": 0.0}, {"member": "CuAlP₂Se₆", "note": "In r²SCAN+rVV10, r²SCAN, PBEsol and LDA another form lies lower. In LDA its path has a deeper well, and so a climb that is greater than the barrier. Its HSE06 values are at 600 eV and 6×6 k-points, which is finer than in most cases.", "r²SCAN+rVV10": 60.16, "r²SCAN": 113.18, "PBEsol": 0.73, "LDA": -21.69, "HSE06": 40.34}], "agreement": {"margin": 0.5, "all methods": {"on_each_member's_sign": {"agree": 0, "disagree": 1, "too_close_to_tell": 1}, "on_each_pair's_order": {"agree": 0, "disagree": 1}}, "r²SCAN against r²SCAN+rVV10": {"on_each_member's_sign": {"agree": 1, "disagree": 0, "too_close_to_tell": 1}, "on_each_pair's_order": {"agree": 1, "disagree": 0}, "mean_difference": 26.5, "mean_absolute_difference_as_percent_of_the_mean_size": 88.1, "mean_absolute_difference_in_changes_between_members_as_percent_of_their_mean_size": 88.1}, "PBEsol against r²SCAN+rVV10": {"on_each_member's_sign": {"agree": 1, "disagree": 0, "too_close_to_tell": 1}, "on_each_pair's_order": {"agree": 1, "disagree": 0}, "mean_difference": -29.7, "mean_absolute_difference_as_percent_of_the_mean_size": 98.8, "mean_absolute_difference_in_changes_between_members_as_percent_of_their_mean_size": 98.8}, "LDA against r²SCAN+rVV10": {"on_each_member's_sign": {"agree": 0, "disagree": 1, "too_close_to_tell": 1}, "on_each_pair's_order": {"agree": 0, "disagree": 1}, "mean_difference": -40.9, "mean_absolute_difference_as_percent_of_the_mean_size": 136.1, "mean_absolute_difference_in_changes_between_members_as_percent_of_their_mean_size": 136.1}}}, {"quantity": "the polar shift, in Å", "methods_and_checks": ["Plane-wave PAW DFT in VASP, for free-standing layers with static nuclei, each in its method's own structure. Any values in HSE06 or the RPA are instead single points on the r²SCAN+rVV10 structures. Each layer's type of structure is assumed, and it may never have been made in that form. The cell is hexagonal, with 10 atoms. The polar shift is the height of the mobile ion (Cu or Ag) over the middle of the chalcogens' two planes. The barrier is the top of the path over the polar form, with that form's lattice held. Polarisations, energies and gaps weren't checked against measurements. r²SCAN+rVV10's polar displacements are 21% off those measured in bulk crystals."], "members": [{"member": "AgAlP₂Se₆", "r²SCAN+rVV10": 0.002, "r²SCAN": 0.001, "PBEsol": 0.0, "LDA": 0.0}, {"member": "CuAlP₂Se₆", "note": "In r²SCAN+rVV10, r²SCAN, PBEsol and LDA another form lies lower. In LDA its path has a deeper well, and so a climb that is greater than the barrier. Its HSE06 values are at 600 eV and 6×6 k-points, which is finer than in most cases.", "r²SCAN+rVV10": 1.172, "r²SCAN": 1.237, "PBEsol": 1.08, "LDA": 1.062}], "agreement": {"margin": 0.01, "all methods": {"on_each_member's_sign": {"agree": 1, "disagree": 0, "too_close_to_tell": 1}, "on_each_pair's_order": {"agree": 1, "disagree": 0}}, "r²SCAN against r²SCAN+rVV10": {"on_each_member's_sign": {"agree": 1, "disagree": 0, "too_close_to_tell": 1}, "on_each_pair's_order": {"agree": 1, "disagree": 0}, "mean_difference": 0.032, "mean_absolute_difference_as_percent_of_the_mean_size": 5.6, "mean_absolute_difference_in_changes_between_members_as_percent_of_their_mean_size": 5.6}, "PBEsol against r²SCAN+rVV10": {"on_each_member's_sign": {"agree": 1, "disagree": 0, "too_close_to_tell": 1}, "on_each_pair's_order": {"agree": 1, "disagree": 0}, "mean_difference": -0.047, "mean_absolute_difference_as_percent_of_the_mean_size": 8.0, "mean_absolute_difference_in_changes_between_members_as_percent_of_their_mean_size": 7.7}, "LDA against r²SCAN+rVV10": {"on_each_member's_sign": {"agree": 1, "disagree": 0, "too_close_to_tell": 1}, "on_each_pair's_order": {"agree": 1, "disagree": 0}, "mean_difference": -0.056, "mean_absolute_difference_as_percent_of_the_mean_size": 9.5, "mean_absolute_difference_in_changes_between_members_as_percent_of_their_mean_size": 9.2}}}, {"quantity": "the gap, in eV", "methods_and_checks": ["Plane-wave PAW DFT in VASP, for free-standing layers with static nuclei, each in its method's own structure. Any values in HSE06 or the RPA are instead single points on the r²SCAN+rVV10 structures. Each layer's type of structure is assumed, and it may never have been made in that form. The cell is hexagonal, with 10 atoms. The polar shift is the height of the mobile ion (Cu or Ag) over the middle of the chalcogens' two planes. The barrier is the top of the path over the polar form, with that form's lattice held. Polarisations, energies and gaps weren't checked against measurements. r²SCAN+rVV10's polar displacements are 21% off those measured in bulk crystals."], "members": [{"member": "AgAlP₂Se₆", "r²SCAN+rVV10": 1.881, "r²SCAN": 1.859, "PBEsol": 1.482, "PBEsol with spin–orbit coupling": 1.424, "LDA": 1.47, "HSE06": 2.463}, {"member": "CuAlP₂Se₆", "note": "In r²SCAN+rVV10, r²SCAN, PBEsol and LDA another form lies lower. In LDA its path has a deeper well, and so a climb that is greater than the barrier. Its HSE06 values are at 600 eV and 6×6 k-points, which is finer than in most cases.", "r²SCAN+rVV10": 1.777, "r²SCAN": 1.736, "PBEsol": 1.395, "PBEsol with spin–orbit coupling": 1.353, "LDA": 1.451, "HSE06": 2.405}], "agreement": {"margin": 0.02, "all methods": {"on_each_member's_sign": {"agree": 2, "disagree": 0}, "on_each_pair's_order": {"agree": 0, "disagree": 0, "too_close_to_tell": 1}}, "r²SCAN against r²SCAN+rVV10": {"on_each_member's_sign": {"agree": 2, "disagree": 0}, "on_each_pair's_order": {"agree": 1, "disagree": 0}, "mean_difference": -0.0315, "mean_absolute_difference_as_percent_of_the_mean_size": 1.7, "mean_absolute_difference_in_changes_between_members_as_percent_of_their_mean_size": 18.3}, "PBEsol against r²SCAN+rVV10": {"on_each_member's_sign": {"agree": 2, "disagree": 0}, "on_each_pair's_order": {"agree": 1, "disagree": 0}, "mean_difference": -0.39, "mean_absolute_difference_as_percent_of_the_mean_size": 21.4, "mean_absolute_difference_in_changes_between_members_as_percent_of_their_mean_size": 16.3}, "PBEsol with spin–orbit coupling against r²SCAN+rVV10": {"on_each_member's_sign": {"agree": 2, "disagree": 0}, "on_each_pair's_order": {"agree": 1, "disagree": 0}, "mean_difference": -0.441, "mean_absolute_difference_as_percent_of_the_mean_size": 24.1, "mean_absolute_difference_in_changes_between_members_as_percent_of_their_mean_size": 31.7}, "LDA against r²SCAN+rVV10": {"on_each_member's_sign": {"agree": 2, "disagree": 0}, "on_each_pair's_order": {"agree": 0, "disagree": 0, "too_close_to_tell": 1}, "mean_difference": -0.368, "mean_absolute_difference_as_percent_of_the_mean_size": 20.1, "mean_absolute_difference_in_changes_between_members_as_percent_of_their_mean_size": 81.7}, "HSE06 against r²SCAN+rVV10": {"on_each_member's_sign": {"agree": 2, "disagree": 0}, "on_each_pair's_order": {"agree": 1, "disagree": 0}, "mean_difference": 0.605, "mean_absolute_difference_as_percent_of_the_mean_size": 33.1, "mean_absolute_difference_in_changes_between_members_as_percent_of_their_mean_size": 44.2}}}]}